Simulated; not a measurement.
{"formula": "YZrAl4", "space_group": "F-43m", "property": "Bader charges", "method": {"name": "r²SCAN, with Bader's analysis of the density", "program": "our DFT code", "known_error": "In our tests on over 100 crystals, our DFT code's and VASP's mean charges of an element differed by 0.01 e in the median, and by about 0.3 e at most, in perchlorates, where our DFT code's match a calculation with all the electrons."}, "notes": ["A Bader charge is not an oxidation state: in a salt it's usually smaller, and in an alloy it also counts how the atoms share the space.", "Our own script averages the atoms' charges, and gives any maximum of the density on a bond between two like atoms of a non-metal or metalloid to those atoms.", "Electrons between the atoms, as in an electride, count as an atom's unless the density has a maximum there."], "structure": {"cell": {"a": 7.674}, "sites": [["Y", "4a", 0, 0, 0], ["Zr", "4c", 0.25, 0.25, 0.25], ["Al", "16e", 0.6247, 0.6247, 0.6247]], "relaxed_in": "r²SCAN", "starting_structure": "a calculated one from the Alexandria database"}, "values": {"mean_charges_e": {"Y": 1.39, "Zr": 0.95, "Al": -0.58}, "mean_basin_volumes_Å3": {"Y": 16.0, "Zr": 18.8, "Al": 19.5}}, "ground_state": {"method": "r²SCAN", "program": "our DFT code", "energy_above_hull_meV_per_atom": 28, "magnetic_order": "none"}, "run_times": {"this_property": ["Our DFT code, r²SCAN single point with Bader charges (6 atoms, 9×9×9 k-mesh): 10 s on 4 vCPUs (AMD EPYC)."]}}